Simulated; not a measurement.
{"formula": "NbVCr", "space_group": "Imma", "property": "surface energy and work function", "of": {"face": "(0 1 1)", "terminations": ["VCr2, with Nb at 1.53 Å beneath it as cut", "Nb, with V at 0.52 Å beneath it as cut"]}, "method": {"name": "r²SCAN on a slab", "program": "dft", "known_error": "In our r²SCAN tests on four faces of Fe and Ni, work functions were 0.25 to 1.0 eV too low, and Fe's mean surface energy matched measurement; other magnets' are untested."}, "notes": ["The slab was started in the crystal's magnetic order, and no other was tried at the face.", "The surface stress is rough: in our test on one face of a metal, it went from 0.8 to 1.9 N/m with the mesh and the thickness.", "The cut breaks 28.3 Nb–Cr (2.89 to 2.94 Å), 14.2 Nb–V (2.89 to 2.92 Å), 9.4 V–Cr (2.48 Å), 4.7 Nb–Nb (3.06 Å) and 4.7 V–V (2.52 Å) bonds per nm², for the two new faces together.", "The slab's two sides differ, so its energy and stress are their means, and any pair of numbers is in the order of the terminations.", "The slab is bare and stoichiometric. A learned potential (PET-OMat) chose its cut and starting positions, from which r²SCAN relaxed it, with its middle held. A reconstruction may have been missed, and no other thickness was tried.", "The remaining notes are on the crystal's structure and ground state.", "r²SCAN puts the magnetic metals Cr, Fe and Co too low in energy beside many of their compounds, so one that has been made can seem unstable, most of all where that element is among its competing phases."], "caution": "Some of these results are doubtful; see the notes after them.", "structure": {"cell": {"a": 4.914, "b": 5.039, "c": 6.996}, "sites": [["Nb", "4e", 0, 0.25, 0.6238], ["V", "4a", 0, 0, 0], ["Cr", "4c", 0.25, 0.25, 0.25]], "relaxed_in": "r²SCAN", "starting_structure": "a calculated one from the Materials Project", "slab": {"atoms": 18, "thickness_A": 12.3, "surface_cell": {"a": 4.91, "b": 4.96, "gamma": 60.3}}}, "values": {"mean_surface_energy_J_per_m2": 2.96, "work_function_eV": [4.89, 4.06], "mean_tensile_surface_stress_averaged_over_directions_N_per_m": 1.4, "outer_atoms_move_out_from_slab_middle_A": [{"Cr": 0.0, "V": -0.01}, {"Nb": -0.18}]}, "ground_state": {"method": "r²SCAN", "program": "dft", "energy_above_hull_meV_per_atom": 23, "magnetic_order": "antiferromagnetic", "kind_of_order_is_decided_in_this_method": false}, "notes_on_the_results": {"notes": ["Those differ slightly, which adds to the error of any difference between the runs, and can by itself fail a check.", "The remaining notes are on the crystal's structure and ground state.", "The magnetic order is undecided, since the lowest states are too close to rank with confidence. DFT often gives a metal weak moments that the real one lacks, so this one's may not be real."]}, "run_times": {"this_property": ["The learned potential PET-OMat, first guess at the structure, which DFT may not use (6 atoms): 8 s on 4 vCPUs (Intel Xeon).", "The learned potential PET-OMat, screening and relaxations of candidate slabs, 4 runs (at most 96 atoms): from 31 s (1 face) to 2.8 min (12 faces) on 16 vCPUs, summing to 4.5 min.", "r²SCAN relaxation in a fixed cell, 2 runs (spin-polarised, cell with vacuum, 8 steps): 3.1 min (18 atoms, 64 k-points) and 4.5 min (36 atoms, 32 k-points) on 16 vCPUs (AMD EPYC).", "r²SCAN single point, 12 runs (spin-polarised): from 62 s (6 atoms, 2,057 k-points) to 4.1 min (6 atoms, 2,299 k-points) on 16 vCPUs, summing to 26 min.", "r²SCAN relaxation in a fixed cell, with its SCF unconverged (18 atoms, 64 k-points, spin-polarised, cell with vacuum, 1 step): 11 min on 16 vCPUs (AMD EPYC).", "r²SCAN relaxation in a fixed cell, 2 runs (18 atoms, 64 k-points, spin-polarised, cell with vacuum, 9 steps): 27 to 42 min each on 16 vCPUs (AMD EPYC).", "Together these used 32 vCPU-hours.", "These runs were for 4 cuts of its faces together."]}}